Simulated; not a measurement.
{"material": "amorphous SiO₂/largely crystalline HfO₂ with an oxide layer of 75% Gd and 25% Ca", "family": "dipole layers between amorphous silica and largely crystalline hafnia", "design": {"dopant": "Gd", "codopant": "Ca", "share": 25}, "added_cations_1e14_per_cm2": {"Ca": 1.81, "Gd": 5.44}, "method": "Learned potentials made this structure. NEP89 quenched the two films, and PET-MAD relaxed them, and then, with every mass set to 25 u, melted the middle of the stack at 5000 K, held it at 3200 K for 4.5 ps, cooled it to 1400 K in 9 ps and then to 100 K, and relaxed it. r²SCAN in VASP at 420 eV (PAW, Γ point, dipole correction) then relaxed it for up to 12 steps, towards 0.12 eV/Å. Atoms tagged 0 stayed where the potentials put them, and those tagged 2 moved as one body. A threshold shift is the vacuum step of a blank, which is the same stack with a layer of HfO₂, less this stack's. The learned potential is poor for open 4f shells, so it melted Y in place of Gd, and only the DFT relaxation tells the two apart. There Gd is trivalent, with its 4f electrons held in the core, so their levels are left out of the gap. Our DFT code has no PAW file of Eu, Gd or Yb with 4f in the core, so VASP calculated these cells. The undoped ones are our DFT code's.", "check_against_measurements": "This method missed its check: for six elements, differences between mean shifts were 0.32 V off, where 0.25 was allowed and predicting no change gives 0.44. That supports a large change's direction, and not its size. The other quantities are unchecked. No measured shift was compared for Ca. Measured with Gd alone, in other stacks: about −0.35 V from a cap of unknown dose, though +0.11 V without the gate's silicon overlayer (Caraveo-Frescas et al., Applied Physics Letters, 2012).", "limits": "There is no silicon channel, gate metal or fixed charge, and the layer was put at the interface by hand. The potentials have no explicit long-range electrostatics. PET-MAD's energies favour large dipoles more than r²SCAN's do, so it probably exaggerates differences between layers. The slab's free faces can set its gap. The melt's height is fixed by an assumed volume for each oxide, which the added thickness mostly repeats.", "note": "This is one small glass. Its step scatters from glass to glass by 0.6 to 1.2 V, depending on the layer, so only the mean of many is a prediction. A state's shares are of its weight inside VASP's PAW spheres, and another division would give other shares.", "zero_of_the_shifts": "The blank only adds HfO₂ to HfO₂, which should shift nothing, yet its vacuum step lies 0.26 ± 0.05 V from that of the stack with no layer, for an unknown cause. So the zero of these shifts is unsure by about that much, and those from the blank were mostly more negative than the measured ones.", "threshold_shift_of_all_cells_V": {"mean": -0.67, "standard_error": 0.079, "cells": 127, "mean_from_the_stack_with_no_layer": -0.409}, "r2SCAN": {"vacuum_step_hafnia_less_silica_eV": 0.391, "slab_gap_eV": 3.548, "highest_filled_state_shares": {"Si": 0.0, "O": 0.94, "Hf": 0.05, "Gd": 0.0, "Ca": 0.0}, "lowest_empty_state_shares": {"Si": 0.15, "O": 0.39, "Hf": 0.04, "Gd": 0.38, "Ca": 0.03}, "threshold_shift_V": -2.084, "largest_force_left_eV_per_angstrom": 0.363, "dopants": {"Ca": {"effective_coordination_number": 3.79, "oxygen_bond_angstrom": 2.286, "share_of_its_oxygens_on_Si": 0.67, "share_of_its_oxygens_on_Hf": 0.33}, "Gd": {"effective_coordination_number": 5.21, "oxygen_bond_angstrom": 2.274, "share_of_its_oxygens_on_Si": 0.35, "share_of_its_oxygens_on_Hf": 0.65}}, "Si_O_Si_bridges": 43, "oxygens_on_one_Si": 10, "O_O_bonds": 0}, "structure_from_the_learned_potentials": {"cell_angstrom": [10.5, 10.5, 29.0], "elements": "Si O O O O O Si O O O O O Si Si O Si O O O Si O O O Si O Si Si Si O O Si Si O Si Si Si O O O Si Si O Si O O Si O O O O O Si O Si O O O O Si O Si O Si O O O O O O O O O O O O O O O Hf Hf O O O O O Hf Hf Hf Hf O O O O O O O Hf O Hf Hf O Hf O Hf Hf O O O O O Hf O O O O O O Hf O O O Hf O O Hf Hf O Hf O O Hf O Hf Hf O Hf O O O O O O Hf Hf O O O Gd O Ca Gd Gd Gd O Gd O O O Ca Gd O O O", "tags": "1101111100111111100001001000011101100010000010000010101010100010111001111112221212212121112122112122222122211121121221121211111222122122111222111111111111111111111", "positions_angstrom": [[0.154, 1.431, 11.624], [2.0, 5.002, 13.149], [5.498, 1.942, 7.768], [4.97, 8.94, 11.94], [1.684, 0.793, 11.574], [3.967, 7.601, 9.917], [2.616, 6.818, 9.42], [4.872, 1.634, 14.851], [8.62, 5.064, 6.669], [3.021, 6.167, 7.975], [2.689, 3.092, 11.68], [7.16, 4.993, 12.037], [5.325, 8.132, 10.577], [5.842, 4.612, 12.962], [3.387, 7.129, 13.189], [9.813, 7.264, 13.235], [6.59, 7.269, 11.135], [2.45, 4.68, 5.766], [6.457, 4.384, 7.997], [3.416, 8.642, 6.23], [3.221, 0.674, 7.408], [8.03, 5.826, 9.419], [1.993, 8.897, 7.025], [6.089, 3.212, 6.946], [10.279, 0.333, 15.12], [8.752, 9.887, 7.291], [2.376, 6.126, 6.46], [6.188, 8.374, 7.78], [5.011, 3.895, 5.943], [3.712, 1.485, 9.845], [3.103, 5.81, 12.198], [3.128, 1.561, 11.348], [9.232, 0.253, 5.991], [7.759, 6.117, 11.027], [1.736, 3.375, 12.975], [0.744, 7.982, 7.552], [3.233, 3.182, 7.761], [9.786, 8.64, 7.463], [1.222, 7.616, 9.096], [7.53, 5.58, 7.784], [8.826, 3.444, 6.57], [0.48, 1.343, 7.608], [0.002, 1.269, 6.049], [3.533, 9.895, 5.199], [2.389, 5.911, 10.747], [3.462, 3.5, 6.162], [7.404, 2.807, 6.098], [4.726, 8.61, 7.163], [8.807, 0.345, 8.61], [3.287, 2.171, 5.255], [0.86, 7.518, 12.909], [3.953, 1.818, 8.31], [10.331, 1.937, 10.129], [2.821, 0.724, 5.802], [4.55, 5.108, 12.054], [9.991, 2.781, 5.642], [6.069, 2.997, 12.903], [9.069, 2.975, 8.112], [4.113, 8.68, 13.373], [6.768, 6.92, 7.362], [9.789, 1.638, 8.669], [0.836, 6.633, 6.622], [5.49, 1.566, 13.373], [7.237, 9.408, 7.117], [4.382, 1.129, 12.262], [9.443, 0.595, 12.238], [8.926, 8.518, 13.741], [3.229, 7.18, 5.548], [1.272, 0.677, 5.288], [9.054, 6.694, 11.848], [0.223, 2.804, 12.609], [6.099, 8.869, 9.345], [9.01, 5.325, 20.116], [6.211, 5.272, 19.882], [6.247, 1.788, 19.8], [10.06, 5.283, 23.752], [2.003, 5.288, 23.791], [7.571, 3.54, 21.983], [1.603, 6.832, 14.757], [0.855, 0.033, 23.372], [0.971, 8.78, 19.955], [10.097, 3.532, 21.794], [2.004, 8.782, 23.791], [3.663, 5.334, 20.067], [4.804, 5.294, 23.733], [10.29, 10.484, 19.652], [3.435, 8.787, 22.256], [10.42, 3.504, 19.652], [2.448, 5.333, 18.397], [6.187, 8.767, 19.876], [4.806, 1.794, 23.734], [8.919, 1.696, 20.06], [10.097, 7.034, 21.795], [4.846, 7.039, 21.774], [2.811, 1.713, 16.533], [6.435, 7.023, 17.972], [8.688, 5.29, 22.279], [3.824, 10.335, 18.131], [8.687, 1.79, 22.278], [0.855, 7.035, 23.373], [7.573, 7.042, 21.983], [6.096, 0.042, 23.366], [4.805, 8.792, 23.73], [2.439, 8.743, 18.532], [0.856, 3.534, 23.373], [2.317, 0.034, 21.973], [4.845, 3.538, 21.778], [6.485, 0.039, 18.06], [1.492, 8.514, 15.742], [0.982, 5.291, 19.861], [6.097, 3.541, 23.366], [7.695, 1.508, 16.112], [6.556, 3.457, 17.981], [7.245, 5.292, 23.796], [3.981, 3.874, 17.921], [2.319, 3.538, 21.976], [10.06, 8.791, 23.75], [5.13, 0.049, 19.66], [9.156, 3.41, 18.096], [2.007, 1.784, 23.791], [1.296, 7.05, 18.128], [6.097, 7.042, 23.363], [9.072, 10.32, 18.042], [3.659, 8.732, 20.151], [5.113, 6.998, 19.645], [7.643, 8.741, 18.42], [2.182, 2.624, 14.287], [3.436, 1.787, 22.259], [7.248, 1.794, 23.801], [7.569, 0.044, 21.984], [5.184, 3.557, 19.568], [7.245, 8.793, 23.797], [3.435, 5.289, 22.258], [2.404, 1.652, 18.462], [2.316, 7.037, 21.972], [8.687, 8.793, 22.277], [8.914, 8.765, 20.142], [1.464, 3.504, 18.203], [3.727, 1.815, 20.017], [4.844, 0.04, 21.778], [10.065, 1.784, 23.747], [10.095, 0.031, 21.792], [10.351, 7.035, 19.661], [7.76, 1.825, 18.268], [7.535, 8.865, 16.3], [10.087, 6.456, 14.707], [2.982, 9.741, 13.613], [1.945, 0.312, 15.163], [6.794, 0.562, 13.518], [7.766, 9.506, 12.2], [8.834, 1.579, 14.326], [6.117, 10.437, 15.895], [7.804, 5.256, 18.337], [0.926, 1.7, 19.901], [3.767, 3.454, 15.752], [5.563, 5.035, 14.491], [3.816, 7.119, 18.05], [9.121, 7.262, 18.004], [5.112, 6.781, 16.074], [9.652, 8.865, 15.993], [1.277, 10.439, 18.047], [5.097, 8.586, 14.651], [2.723, 5.559, 15.936]]}, "structure_after_r2SCAN": {"cell_angstrom": [10.5, 10.5, 29.0], "elements": "Si O O O O O Si O O O O O Si Si O Si O O O Si O O O Si O Si Si Si O O Si Si O Si Si Si O O O Si Si O Si O O Si O O O O O Si O Si O O O O Si O Si O Si O O O O O O O O O O O O O O O Hf Hf O O O O O Hf Hf Hf Hf O O O O O O O Hf O Hf Hf O Hf O Hf Hf O O O O O Hf O O O O O O Hf O O O Hf O O Hf Hf O Hf O O Hf O Hf Hf O Hf O O O O O O Hf Hf O O O Gd O Ca Gd Gd Gd O Gd O O O Ca Gd O O O", "tags": "1101111100111111100001001000011101100010000010000010101010100010111001111112221212212121112122112122222122211121121221121211111222122122111222111111111111111111111", "positions_angstrom": [[0.24, 1.21, 11.512], [1.981, 4.687, 13.077], [5.498, 1.942, 7.768], [4.905, 8.618, 11.909], [1.728, 0.552, 11.289], [3.994, 7.425, 9.86], [2.583, 6.743, 9.428], [5.082, 1.322, 14.501], [8.62, 5.064, 6.669], [3.021, 6.167, 7.975], [2.865, 2.733, 11.874], [7.086, 4.735, 11.796], [5.346, 7.929, 10.548], [5.761, 4.312, 12.678], [3.34, 6.82, 13.173], [9.838, 6.906, 13.093], [6.681, 7.112, 11.03], [2.45, 4.68, 5.766], [6.457, 4.384, 7.997], [3.416, 8.642, 6.23], [3.221, 0.674, 7.408], [8.119, 5.756, 9.326], [1.993, 8.897, 7.025], [6.089, 3.212, 6.946], [10.241, -0.136, 14.953], [8.752, 9.887, 7.291], [2.376, 6.126, 6.46], [6.188, 8.374, 7.78], [5.011, 3.895, 5.943], [3.772, 1.461, 9.812], [3.017, 5.574, 12.13], [3.2, 1.257, 11.298], [9.232, 0.253, 5.991], [7.782, 5.892, 10.931], [1.814, 3.041, 13.075], [0.744, 7.982, 7.552], [3.233, 3.182, 7.761], [9.786, 8.64, 7.463], [1.22, 7.6, 9.093], [7.53, 5.58, 7.784], [8.826, 3.444, 6.57], [0.48, 1.343, 7.608], [0.002, 1.269, 6.049], [3.533, 9.895, 5.199], [2.306, 5.768, 10.682], [3.462, 3.5, 6.162], [7.404, 2.807, 6.098], [4.726, 8.61, 7.163], [8.807, 0.345, 8.61], [3.287, 2.171, 5.255], [0.906, 7.096, 12.848], [3.953, 1.818, 8.31], [10.346, 1.935, 10.116], [2.821, 0.724, 5.802], [4.48, 4.948, 11.853], [9.991, 2.781, 5.642], [5.876, 2.724, 12.425], [9.069, 2.975, 8.112], [3.916, 8.431, 13.224], [6.768, 6.92, 7.362], [9.789, 1.638, 8.669], [0.836, 6.633, 6.622], [5.614, 1.24, 13.008], [7.237, 9.408, 7.117], [4.456, 0.618, 12.051], [9.576, 0.286, 12.037], [8.925, 8.185, 13.452], [3.229, 7.18, 5.548], [1.272, 0.677, 5.288], [9.134, 6.279, 11.724], [0.336, 2.472, 12.61], [6.101, 8.781, 9.362], [8.884, 4.777, 19.68], [6.083, 4.734, 19.464], [6.089, 1.313, 19.452], [9.927, 4.729, 23.317], [1.87, 4.735, 23.356], [7.438, 2.987, 21.548], [1.562, 6.348, 14.732], [0.722, -0.521, 22.937], [0.875, 8.268, 19.378], [9.964, 2.979, 21.36], [1.871, 8.228, 23.356], [3.534, 4.829, 19.69], [4.672, 4.741, 23.298], [10.278, 9.997, 19.241], [3.302, 8.234, 21.822], [10.24, 3.028, 19.237], [2.304, 4.837, 18.006], [6.088, 8.206, 19.589], [4.673, 1.24, 23.3], [8.812, 1.16, 19.638], [9.964, 6.481, 21.36], [4.713, 6.486, 21.34], [3.325, 1.074, 16.377], [6.312, 6.552, 17.668], [8.555, 4.737, 21.844], [4.134, 9.309, 17.477], [8.554, 1.237, 21.844], [0.722, 6.482, 22.939], [7.44, 6.489, 21.549], [5.963, -0.511, 22.932], [4.672, 8.238, 23.296], [2.387, 8.201, 17.954], [0.724, 2.98, 22.939], [2.184, -0.519, 21.538], [4.712, 2.984, 21.343], [6.552, -0.459, 17.912], [1.739, 8.05, 15.682], [0.853, 4.786, 19.454], [5.964, 2.988, 22.931], [7.563, 0.962, 15.903], [6.275, 2.928, 17.494], [7.112, 4.738, 23.361], [3.682, 3.225, 17.769], [2.186, 2.984, 21.541], [9.927, 8.237, 23.316], [5.004, -0.573, 19.262], [8.969, 2.896, 17.681], [1.874, 1.23, 23.356], [1.137, 6.494, 17.63], [5.964, 6.488, 22.928], [9.112, 9.683, 17.653], [3.529, 8.24, 19.699], [4.968, 6.47, 19.275], [7.532, 8.217, 18.142], [2.187, 2.326, 14.427], [3.304, 1.233, 21.824], [7.115, 1.24, 23.366], [7.436, -0.51, 21.55], [5.058, 3.028, 19.249], [7.112, 8.24, 23.362], [3.302, 4.736, 21.824], [2.312, 1.43, 18.09], [2.184, 6.484, 21.537], [8.554, 8.239, 21.842], [8.84, 8.216, 19.754], [1.197, 3.068, 17.688], [3.584, 1.15, 19.597], [4.711, -0.513, 21.343], [9.932, 1.23, 23.312], [9.962, -0.523, 21.357], [10.239, 6.535, 19.235], [7.59, 1.366, 17.95], [7.28, 8.369, 16.016], [10.012, 6.142, 14.601], [2.741, 9.455, 13.354], [1.917, -0.165, 15.181], [6.981, 0.366, 13.016], [7.955, 9.277, 11.826], [8.832, 1.193, 14.222], [5.712, 10.021, 15.845], [7.651, 4.745, 17.885], [0.809, 1.268, 19.47], [4.079, 3.005, 15.597], [5.586, 4.648, 14.246], [3.69, 6.499, 17.68], [8.978, 6.738, 17.623], [5.158, 6.588, 15.744], [9.422, 8.372, 15.745], [1.439, 10.079, 17.623], [4.881, 8.406, 14.495], [2.699, 5.01, 15.724]]}, "run_times": ["melt and quench of 2 cells with the learned potential PET-MAD, 64 runs (163 atoms): 2,271 to 5,568 s each on 4 vCPUs (AMD EPYC, Intel Xeon).", "r²SCAN relaxation in VASP, 127 runs (163 atoms): 936 to 10,244 s each on 16 vCPUs (AMD EPYC, Intel Xeon).", "HSE06 single point in VASP, 4 runs (163 atoms): 1,462 to 2,427 s each on 16 vCPUs (AMD EPYC, Intel Xeon)."]}